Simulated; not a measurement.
{"property": "binding energies and charge levels of a defect pair", "host": "bixbyite In₂O₃", "formula": "In2O3", "space_group": "Ia-3", "defect": "Mo on a site of In next to a vacancy of In", "symbol": "Mo_In–v_In", "method": "The defects' values and the gaps are calculated by DFT, and not measured. The main ones are the hybrid HSE06's, with PBE0's and r²SCAN's beside them where those were obtained. The program is the DFT code (and for some runs version 0.2.0), a plane-wave PAW code, at 420 eV, with one mean-value k-point in each supercell. In every functional the cell is held at r²SCAN's lattice, and the host's sites and the distances between them are r²SCAN's. At each charge r²SCAN relaxed many starts in the small cell (sites, bonds made or broken, spins and random moves), and the best of those in the main cell. HSE06 then relaxed the best few at the charges that might be stable, with further starts where a carrier might settle on one atom. PBE0, whose gap is wider, relaxed HSE06's lowest states again. Charged cells have Kumagai and Oba's correction (Phys. Rev. B 89, 195205), by our own code, with the static permittivity. Band edges are the perfect crystal's in the same functional, a hybrid's from a coarse mesh plus r²SCAN's change to a fine one, and they aren't shifted to the measured gap. As a check of the size, r²SCAN's lowest structures were relaxed again in the large cell. There is no spin–orbit coupling, dispersion term or vibrational energy. Each run's spin is collinear and fixed. Open shells with no net spin were tried only on dangling bonds in a covalent crystal, or where some moments had turned over by themselves. Holes on separate anions were mostly tried only with parallel spins, so their net spin is undecided.", "known_error": "Against 60 measured levels of pairs, most of them in Si and none a deep one in an oxide, this method's HSE06 missed by 0.09 eV on average and by at most 0.42, so close levels or spins may be in the wrong order, and 14 of the 60 came out metastable or at or beyond a band's edge. Against 18 measured binding energies HSE06 missed by 0.21 eV on average and by at most 0.74, nearly always binding too strongly. Other functionals' values weren't checked against measurements. Levels in wide-gap oxides and nitrides are probably less sure, since they move with the share of exact exchange. The large cell moved about 95% of r²SCAN's levels and bindings by 0.09 eV or less, though it tends to move a layered host's further. Searching 61 defects again, with three times the random moves, found a lower state in HSE06 for 5 of them, by 0.2 to 0.5 eV, and at 7 of 183 stable charges.", "definitions": "The two parts are nearest neighbours of their kinds of site, and an interstitial lies beside its partner or on an atom beside it. A binding energy is the separate parts' energy less the pair's, so it's positive where they attract. At a fixed charge the parts share it in the cheapest way that their counted states allow, which may leave a hole (h⁺) or an electron (e⁻) to the crystal. At a given Fermi level each has its own stable charge, and electrons come and go at that level. A neutral defect is the lowest of its neutral state and its charged ones with their carriers given to the crystal, at the band's edge or self-trapped. Each charge has the lowest sites, shape and spin that were found for it, so a level may join states on unlike sites. Levels are thermodynamic. Stable charges, structures and unlabelled values are HSE06's. A level at or just beyond an edge is of a localised state, and may lie inside the real gap, above all where HSE06's is too narrow. Another functional's values are for the same charges, from its own valence band, and may lie outside its own gap. They're left out where no such state was obtained in it, or its lowest isn't counted. A state isn't counted if a carrier has over 30% of its weight spread on the far half of the atoms, so shallow, hydrogen-like levels are missing, and such a donor or acceptor shows as charged across the gap. Nor is one in which the host breaks down at an extreme charge, by joining its anions with more holes than the parts bring or by further atoms leaving their sites, though most that have a milder charge's shape do count, as do most pairs with v_O at +2. Such states weren't searched in full. A state's energy is its cell's less the perfect cell's, with its electrons exchanged at the valence band's top and no reservoir for its atoms. Its nearest atoms are in Å from its middle. An atom's moment is the spin in its share of the cell, which can be a neighbour's dangling bond's. A small v is a vacancy.", "notes_with_values_in_HSE06_unless_they_name_another_method": ["Some of these results are doubtful; see the notes after them."], "band_gap_eV": {"HSE06": 2.6, "PBE0": 3.3, "r2SCAN": 1.66}, "binding_energies": {"at_fixed_charge": [{"reaction": "Mo_In(+3) + v_In(0) → Mo_In–v_In(+3)", "binding_eV": {"HSE06": 1.22, "PBE0": 1.22, "r2SCAN": 1.26, "r2SCAN_in_the_large_cell": 1.24}}, {"reaction": "Mo_In(+1) + v_In(-1) → Mo_In–v_In(0)", "binding_eV": {"HSE06": 3.66, "PBE0": 3.64, "r2SCAN": 4.1, "r2SCAN_in_the_large_cell": 4.04}}], "by_fermi_level_in_HSE06": [{"fermi_level": "the host's own trapped hole's", "reaction": "Mo_In(+3) + v_In(+2) + 2 e⁻ → Mo_In–v_In(+3)", "binding_eV": {"HSE06": 0.06}}, {"fermi_level": "mid-gap", "reaction": "Mo_In(+3) + v_In(0) + 3 e⁻ → Mo_In–v_In(0)", "binding_eV": {"HSE06": 1.51}}, {"fermi_level": "the conduction band's bottom", "reaction": "Mo_In(+1) + v_In(-3) → Mo_In–v_In(0) + 2 e⁻", "binding_eV": {"HSE06": 2.58}}], "between_neutral_defects_in_HSE06": {"binding_eV": {"HSE06": 4.13}, "with_their_carriers_in_the_crystal": ["Mo_In(+1)"]}}, "stable_charges_in_HSE06": [3, 0], "charge_transition_levels": [{"transition": "(+3/0)", "above_valence_band_eV": {"HSE06": 1.21, "PBE0": 1.59, "r2SCAN": 0.42, "r2SCAN_in_the_large_cell": 0.43}, "below_conduction_band_in_HSE06_eV": 1.4}], "levels_of_metastable_charges_between": [{"transition": "(+3/+2)", "above_valence_band_eV": {"HSE06": 1.41, "r2SCAN": 0.58}, "below_conduction_band_in_HSE06_eV": 1.19}, {"transition": "(+2/+1)", "above_valence_band_eV": {"HSE06": 1.17, "r2SCAN": 0.28}, "below_conduction_band_in_HSE06_eV": 1.43}, {"transition": "(+1/0)", "above_valence_band_eV": {"HSE06": 1.03, "r2SCAN": 0.38}, "below_conduction_band_in_HSE06_eV": 1.57}], "levels_at_or_just_beyond_an_edge_in_HSE06": [{"transition": "(0/-1)", "above_valence_band_eV": {"HSE06": 2.62, "PBE0": 2.99, "r2SCAN": 2.11, "r2SCAN_in_the_large_cell": 2.09}, "below_conduction_band_in_HSE06_eV": -0.02, "below_conduction_band_in_PBE0_eV": 0.31}], "parts_alone": {"Mo_In": {"stable_charges_in_HSE06": [3, 2, 1], "charge_transition_levels": [{"transition": "(+3/+2)", "above_valence_band_eV": {"HSE06": 1.62, "PBE0": 1.98, "r2SCAN": 1.06, "r2SCAN_in_the_large_cell": 1.08}, "below_conduction_band_in_HSE06_eV": 0.99}, {"transition": "(+2/+1)", "above_valence_band_eV": {"HSE06": 2.31, "PBE0": 2.69, "r2SCAN": 1.7, "r2SCAN_in_the_large_cell": 1.71}, "below_conduction_band_in_HSE06_eV": 0.29}]}, "v_In": {"stable_charges_in_HSE06": [2, 1, 0, -3], "charge_transition_levels": [{"transition": "(+2/+1)", "above_valence_band_eV": {"HSE06": 0.56, "PBE0": 0.95, "r2SCAN": -0.13, "r2SCAN_in_the_large_cell": -0.11}, "below_conduction_band_in_HSE06_eV": 2.04}, {"transition": "(+1/0)", "above_valence_band_eV": {"HSE06": 0.83, "PBE0": 1.21, "r2SCAN": 0.29, "r2SCAN_in_the_large_cell": 0.33}, "below_conduction_band_in_HSE06_eV": 1.78}, {"transition": "(0/-3)", "above_valence_band_eV": {"HSE06": 2.08, "PBE0": 2.47, "r2SCAN": 1.3, "r2SCAN_in_the_large_cell": 1.3}, "below_conduction_band_in_HSE06_eV": 0.52}], "levels_of_metastable_charges_between": [{"transition": "(0/-1)", "above_valence_band_eV": {"HSE06": 2.13, "PBE0": 2.52, "r2SCAN": 1.32, "r2SCAN_in_the_large_cell": 1.31}, "below_conduction_band_in_HSE06_eV": 0.47}, {"transition": "(-1/-2)", "above_valence_band_eV": {"HSE06": 2.35, "PBE0": 2.73, "r2SCAN": 1.36, "r2SCAN_in_the_large_cell": 1.39}, "below_conduction_band_in_HSE06_eV": 0.25}, {"transition": "(-2/-3)", "above_valence_band_eV": {"HSE06": 1.77, "PBE0": 2.16, "r2SCAN": 1.23, "r2SCAN_in_the_large_cell": 1.21}, "below_conduction_band_in_HSE06_eV": 0.83}]}}, "states": [{"method": "HSE06", "charge": 3, "stable_for_fermi_levels_eV": [0.0, 1.21], "net_spin_μB": 1, "structure": "One Mo lies on a 6-fold site of In, with 6 O at 1.78 to 2.24 Å. A 6-fold site of In is empty, 3.26 Å from the Mo. Of the host's other atoms, these have drawn together: O–O from 2.96 to 1.30 Å. Of the host's other atoms, these have drawn apart: In–O from 2.23 to 3.14 Å and O–In from 2.23 to 3.20 Å. Its largest moments, in μB, are 0.50 on O and 0.47 on O.", "energy_eV": {"HSE06": 6245.469}, "of_which_Kumagai_Oba_correction_eV": 0.659, "nearest_atoms": ["Mo -1.05 1.24 0.15", "O -0.13 0.53 -1.19", "O -2.29 0.00 0.53", "O 2.81 -1.65 0.30", "O 2.82 -0.77 -0.65", "O -0.07 0.40 1.58", "O -1.96 2.36 -1.16", "O 0.06 2.73 0.78", "O -2.48 2.42 1.40", "O -0.15 -2.71 1.17", "O 0.14 -2.66 -1.87"], "next_state_found": {"method": "HSE06", "higher_by_eV": {"HSE06": 0.16}, "net_spin_μB": 1, "structure": "One Mo lies on a 6-fold site of In, with 6 O at 1.76 to 2.18 Å. A 6-fold site of In is empty, 3.24 Å from the Mo. Of the host's other atoms, these have drawn together: O–O from 2.96 to 1.30 Å. Of the host's other atoms, these have drawn apart: In–O from 2.23 to 3.18 Å and O–In from 2.23 to 3.13 Å. Its largest moments, in μB, are 0.50 on O and 0.46 on O."}}, {"method": "HSE06", "charge": 2, "stable_for_fermi_levels_eV": null, "net_spin_μB": 0, "structure": "One Mo lies on a 6-fold site of In, with 6 O at 1.77 to 2.23 Å. A 6-fold site of In is empty, 3.29 Å from the Mo. Of the host's other atoms, these have drawn together: O–O from 2.96 to 1.47 Å. Of the host's other atoms, these have drawn apart: In–O from 2.23 to 3.05 Å and O–In from 2.23 to 3.13 Å.", "energy_eV": {"HSE06": 6246.884}, "of_which_Kumagai_Oba_correction_eV": 0.177}, {"method": "HSE06", "charge": 1, "stable_for_fermi_levels_eV": null, "net_spin_μB": 1, "structure": "One Mo lies on a 6-fold site of In, with 6 O at 1.75 to 2.20 Å. A 6-fold site of In is empty, 3.38 Å from the Mo. Its largest moments, in μB, are 0.89 on O.", "energy_eV": {"HSE06": 6248.057}, "of_which_Kumagai_Oba_correction_eV": -0.033}, {"method": "HSE06", "charge": 0, "stable_for_fermi_levels_eV": [1.21, 2.6], "net_spin_μB": 0, "structure": "One Mo lies on a 6-fold site of In, with 6 O at 1.75 to 2.20 Å. A 6-fold site of In is empty, 3.39 Å from the Mo.", "energy_eV": {"HSE06": 6249.09}, "of_which_Kumagai_Oba_correction_eV": 0, "nearest_atoms": ["Mo 1.14 -0.04 -1.25", "O 0.70 1.18 -0.07", "O 2.63 -0.73 -0.40", "O 0.24 -1.47 -0.34", "O 2.46 0.81 -2.38", "O 0.44 -1.10 -2.78", "O -0.09 1.37 -2.42", "O -2.56 1.16 -0.32", "O 0.32 -1.12 2.83", "O -2.72 -1.43 2.42", "O -2.30 1.65 2.73"], "next_state_found": {"method": "HSE06", "higher_by_eV": {"HSE06": 0.27}, "net_spin_μB": 0, "structure": "One Mo lies on a 6-fold site of In, with 6 O at 1.77 to 2.19 Å. A 6-fold site of In is empty, 3.24 Å from the Mo."}}, {"method": "HSE06", "charge": -1, "stable_for_fermi_levels_eV": null, "net_spin_μB": 1, "structure": "One Mo lies on a 6-fold site of In, with 6 O at 1.76 to 2.26 Å. A 6-fold site of In is empty, 3.34 Å from the Mo. Its largest moments, in μB, are 0.81 on Mo.", "energy_eV": {"HSE06": 6251.711}, "of_which_Kumagai_Oba_correction_eV": 0.298}], "search": {"charges_tried": [-2, -1, 0, 1, 2, 3, 4], "r2SCAN_relaxations_in_the_small_cell": 435, "r2SCAN_relaxations_in_the_main_cell": 32, "HSE06_relaxations": 27}, "host_crystal": {"lattice": "relaxed in r²SCAN", "primitive_cell_Å": ["5.0785 5.0785 5.0785", "5.0785 -5.0785 -5.0785", "-5.0785 5.0785 -5.0785"], "atoms_Å": ["In 0.0000 0.0000 0.0000", "In 0.0000 5.0785 0.0000", "In 0.0000 0.0000 -5.0785", "In 5.0785 0.0000 0.0000", "In -2.1945 5.0785 -2.5393", "In 7.2731 0.0000 -2.5393", "In 2.1945 0.0000 -2.5393", "In 2.8840 5.0785 -2.5393", "In 2.5393 2.8840 0.0000", "In 2.5393 2.1945 -5.0785", "In 7.6178 2.1945 0.0000", "In -2.5393 2.8840 -5.0785", "In 0.0000 2.5393 -7.2731", "In 5.0785 2.5393 2.1945", "In 5.0785 2.5393 -2.8840", "In 0.0000 2.5393 -2.1945", "O 0.9685 1.4232 -3.7361", "O 4.1100 3.6553 -1.3424", "O -0.9685 3.6553 -3.7361", "O 6.0471 1.4232 -1.3424", "O 0.9685 8.7339 -1.3424", "O 4.1100 -3.6553 -3.7361", "O -0.9685 6.5017 -1.3424", "O 6.0471 -1.4232 -3.7361", "O 1.3424 6.0471 -3.6553", "O 3.7361 -0.9685 -1.4232", "O 1.3424 4.1100 -1.4232", "O 3.7361 0.9685 -3.6553", "O 3.7361 6.0471 3.6553", "O 1.3424 -0.9685 -8.7339", "O 3.7361 4.1100 1.4232", "O 1.3424 0.9685 -6.5017", "O 1.4232 6.4210 0.9685", "O 3.6553 -1.3424 -6.0471", "O 3.6553 6.4210 -0.9685", "O 1.4232 -1.3424 -4.1100", "O 3.6553 3.7361 -4.1100", "O 1.4232 1.3424 -0.9685", "O 1.4232 3.7361 -6.0471", "O 3.6553 1.3424 0.9685"], "static_permittivity_in_r2SCAN_xx_yy_zz": [10.5, 10.5, 10.5], "supercells": {"small": {"atoms": 80, "nearest_image_Å": 10.2}, "main": {"atoms": 160, "nearest_image_Å": 14.4, "matrix": [[-1, 1, 0], [-1, -1, -2], [-1, -2, -1]], "k_point": [-0.02, 0.52, -0.25]}, "large": {"atoms": 320, "nearest_image_Å": 17.6}}}, "notes_on_the_results": {"notes_with_values_in_HSE06_unless_they_name_another_method": ["Mo_In–v_In(+3) has more bonds between the host's anions than at 0, so its further holes may be held by the rearranged host as much as by the defect.", "Mo_In–v_In(+4) has a state in which atoms of the host have joined or left their sites to take the further holes, which isn't counted. It would lie under the less positive charges for a Fermi level below 0.43 eV.", "v_In(+2) is metastable: in r²SCAN the same atoms are 0.21 eV lower as another defect, which isn't counted and wasn't itself searched. There: One O lies 0.93 Å from a 6-fold site of In, with 2 O at 1.32 to 1.39 Å. A 4-fold site of O is empty, 2.07 Å from the O. Of the host's other atoms, these have drawn apart: In–O from 2.21 to 2.97 Å. Its largest moments, in μB, are 0.36 on O, 0.30 on O and 0.17 on O.", "v_In(+2) has another spin within 0.1 eV, so its spin is undecided.", "v_In(+2) has more bonds between the host's anions than at -3, so its further holes may be held by the rearranged host as much as by the defect.", "v_In(+1) has more bonds between the host's anions than at -3, so its further holes may be held by the rearranged host as much as by the defect.", "v_In(+1) has a state in which atoms of the host have joined or left their sites to take the further holes, which isn't counted. It would lie under the less positive charges for a Fermi level below 1.14 eV. The state that is given lies 0.32 eV above it.", "v_In(+2) has a state in which atoms of the host have joined or left their sites to take the further holes, which isn't counted. It would lie under the less positive charges for a Fermi level below 0.83 eV. The state that is given lies 0.27 eV above it.", "In HSE06 the host traps a hole by itself, 0.11 eV from the band's edge, so a further one that a defect holds no more than 0.05 eV deeper isn't counted."]}, "run_times": ["search of many r²SCAN relaxations, four at a time, in the small cell, 12 runs (79 to 80 atoms): 947 to 3,210 s each on 16 vCPUs (AMD EPYC).", "r²SCAN relaxation, in the main cell, 33 runs: 64 to 643 s each on 8 vCPUs (AMD EPYC).", "HSE06 band edges, in the primitive cell (40 atoms): 15 s on 32 vCPUs (AMD EPYC).", "r²SCAN band edges, in the primitive cell, 2 runs (40 atoms): 7 to 12 s each on 32 vCPUs (AMD EPYC).", "HSE06 relaxation, in the main cell, 28 runs: 6 to 26 s each on one H100.", "r²SCAN relaxation, in the large cell: 54 s on 32 vCPUs (AMD EPYC).", "r²SCAN relaxation, in the large cell, 3 runs: 7 to 14 s each on one H100.", "PBE0 relaxation, in the main cell, 4 runs: 7 to 11 s each on one H100.", "PBE0 band edges, in the primitive cell (40 atoms): 12 s on 32 vCPUs (AMD EPYC)."]}